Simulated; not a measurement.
{"formula": "W3Co3C", "space_group": "Fd-3m", "property": "relaxed structure and formation energy", "method": {"name": "r²SCAN", "program": "our DFT code", "known_error": "On magnetic metals in our tests, it missed measured formation enthalpies by 0.08 eV per atom and volumes by 2% on average. Its competing phases and elements may have used one too. Put on one zero, their energies agreed within 0.13 meV per atom in nine of ten, but about one magnetic run in fifty ended in another state."}, "notes": ["A learned potential took the relaxation's first steps, and DFT finished it. No distortion of lower symmetry was looked for, except any that an order of spins or orbitals brings, so the crystal may be unstable against one.", "The values with spin–orbit coupling rest on a further run, with no atom moved and the spins started along c. All the others leave it out. In our tests on six compounds, our DFT code and VASP differed by 0.01 eV per atom on average in the coupling's effect on the formation energy.", "The hull is built from a list of measured and predicted phases of these elements, in the same method. Most of those were relaxed by a learned potential and then loosely by DFT, which in a few left the potential's cell as it was.", "In our tests the cohesive energies of 22 transition metals missed by 0.4 eV per atom on average, and a compound carries its elements' errors in proportion.", "The states at the Fermi level are averaged over about 0.1 eV.", "A label such as Co1 counts that element's sites, in the structure's order.", "Our list of phases has no other structure of this formula, so none was compared.", "r²SCAN puts the magnetic metals Cr, Fe and Co too low in energy beside many of their compounds, so one that has been made can seem unstable, most of all where that element is among its competing phases. In our tests, the formation energies of CoSb, Co₂P, Zr₂Co, HfCo₂, FeGe, FeSi and Cr₃Si lay about 0.1 to 0.2 eV per atom above measured ones, but those of Pt's alloys with Cr or Fe (CrPt₃, FePt, FePt₃ and Fe₃Pt) lay about as far below.", "r²SCAN can give a metal moments that are too large, or that the real one lacks, and can choose the wrong order."], "structure": {"origin_choice": 2, "cell": {"a": 11.032}, "sites": [["W", "48f", 0.4244, 0.125, 0.125], ["Co", "16c", 0, 0, 0], ["Co", "32e", 0.2052, 0.2052, 0.2052], ["C", "16d", 0.5, 0.5, 0.5]], "relaxed_in": "r²SCAN", "before_relaxation": {"source": "a calculated one from the Materials Project", "space_group": "Fd-3m", "origin_choice": 2, "cell": {"a": 11.096}, "sites": [["W", "48f", 0.4222, 0.125, 0.125], ["Co", "16c", 0, 0, 0], ["Co", "32e", 0.2051, 0.2051, 0.2051], ["C", "16d", 0.5, 0.5, 0.5]]}}, "values": {"formation_energy_eV_per_atom": 0.045, "energy_above_hull_meV_per_atom": 95, "cohesive_energy_eV_per_atom": 6.48, "band_gap_eV": 0.0, "states_at_fermi_level_per_eV_per_atom": 0.75, "unenhanced_sommerfeld_coefficient_mJ_per_K2_per_mol_of_atoms": 1.76, "density_g_per_cm3": 14.65, "volume_Å3_per_atom": 11.99, "magnetic_order": "ferromagnetic", "kind_of_order_is_decided_in_this_method": true, "net_moment_μB_per_formula_unit": 4.98, "formation_energy_with_spin_orbit_eV_per_atom": 0.056, "band_gap_with_spin_orbit_eV": 0.0, "states_at_fermi_level_with_spin_orbit_per_eV_per_atom": 0.76, "dimensions_of_bonding": 3, "is_polar": false, "nearest_neighbours_Å": {"W–C": 2.12, "Co–Co": 2.37}, "neighbours": {"W": "2 C at 2.12 Å (134° apart), 6 Co (2 at 2.67, 2 at 2.72 and 2 at 2.74 Å) and 8 W (4 at 2.86 and 4 at 3.13 Å)", "Co1": "6 Co at 2.37 Å and 6 W at 2.74 Å [icosahedron]", "Co2": "6 Co (3 at 2.37 and 3 at 2.50 Å) and 6 W (3 at 2.67 and 3 at 2.72 Å) [icosahedron]", "C": "6 W at 2.12 Å [CW₆ octahedron, angles 85 to 95°]"}, "lowest_mixture_of_other_formulas": [{"formula": "Co", "share_of_atoms": 0.429}, {"formula": "WC", "space_group": "P-6m2", "share_of_atoms": 0.286, "formation_energy_eV_per_atom": -0.177, "structure_is_from": "the Materials Project"}, {"formula": "W", "share_of_atoms": 0.286}], "energy_above_that_mixture_meV_per_atom": 95}, "notes_on_the_results": {"notes": ["The formation energy is relative to bcc W, ferromagnetic fcc Co (lower in r²SCAN than its usual form) and graphite.", "The relaxed crystal is itself among the listed phases, one from the Materials Project, and the Materials Project or the COD lists a sample in its space group."]}, "run_times": {"relaxation_and_ground_state": ["The learned potential PET-OMat, first guess at the structure, which DFT may not use (28 atoms): 12 s on 4 vCPUs (AMD EPYC).", "Our DFT code, r²SCAN single point, 2 runs (28 atoms): 16 s (5×5×5 k-mesh, light settings) and 17 s (3×3×3 k-mesh, spin-polarised) on 4 vCPUs (AMD EPYC).", "Our DFT code, r²SCAN single point, 11 runs (spin-polarised): from 9 s (28 atoms, 5×5×5 k-mesh, light settings) to 1.7 min (56 atoms, 64 k-points, light settings) on 16 vCPUs (AMD EPYC), summing to 6.0 min.", "Our DFT code, r²SCAN relaxation, 3 runs (28 atoms, 5×5×5 k-mesh, spin-polarised): from 20 s (5 steps) to 74 s (7 steps) on 16 vCPUs (AMD EPYC), summing to 2.4 min.", "Our DFT code, r²SCAN single point (28 atoms, 5×5×5 k-mesh, spin-polarised, light settings): 9.3 min on 16 vCPUs (AMD EPYC).", "Our DFT code, r²SCAN single point with band energies (28 atoms, 7×7×7 k-mesh, bands at 47 k-points, spin-polarised): 35 s on 16 vCPUs (AMD EPYC).", "Our DFT code, r²SCAN single point with density of states (28 atoms, 4×4×4 k-mesh, 8×8×8 k-mesh for the density of states, spin-polarised): 20 s on 16 vCPUs (AMD EPYC).", "Our DFT code, r²SCAN+SOC single point with density of states (28 atoms, 4×4×4 k-mesh, 8×8×8 k-mesh for the density of states): 12 min on 16 vCPUs (AMD EPYC).", "Together these used 8.3 vCPU-hours."]}}